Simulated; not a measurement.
{"formula": "ScSe5", "space_group": "Cmcm", "property": "pair of antisites", "of": {"defect": "Sc and Se on each other's sites", "charge": 0}, "method": {"name": "r²SCAN+rVV10 supercell, relaxed in a fixed cell", "program": "dft", "known_error": "It wasn't checked against measurement; in our tests larger cells changed it by up to 0.52 eV, and may change it by more where the two atoms aren't neighbours or leave their sites."}, "notes": ["Two nearby atoms of unlike elements, from among Sc and Se, were exchanged in a supercell of 60 atoms that repeats every 11.3 Å, and all atoms were relaxed in the fixed cell.", "An element's sites are numbered in the order in which the structure lists them."], "caution": "Some of these results are doubtful; see the notes after them.", "values": {"energy_to_exchange_two_nearby_atoms_eV": 1.0}, "structure": {"cell": {"a": 3.52, "b": 14.296, "c": 12.259}, "sites": [["Sc", "4c", 0, 0.1765, 0.25], ["Se", "4c", 0, 0.82, 0.25], ["Se", "8f", 0, 0.2835, 0.0632], ["Se", "8f", 0, 0.449, 0.6554]], "relaxed_in": "r²SCAN+rVV10", "starting_structure": "a calculated one from the Alexandria database"}, "ground_state": {"method": "r²SCAN+rVV10", "program": "dft", "energy_above_hull_meV_per_atom": 128, "magnetic_order": "none"}, "notes_on_the_results": {"notes": ["Another defect let the crystal relax to a form that is 7 meV per atom lower, so the crystal may be unstable, though in a metal so small a gain may come from the sampling of k-points.", "The cheapest pair is Sc–Se2 (2.75 Å), whose exchange takes 1.00 eV.", "The mean distance to the atoms that were nearest to each site goes from 2.75 to 3.08 Å with Se on Sc's site (7 Se and 1 Sc, which end at 2.40 to 3.69 Å) and from 2.61 to 2.76 Å with Sc on Se2's site (3 Se). Those atoms are each site's nearest before the swap, and needn't be so afterwards. The distances that shorten by 0.4 Å or more, to under 3.6 Å, are 1 Sc–Se from 3.57 to 2.57 Å, 1 Se–Se from 3.57 to 2.35 Å, 1 Sc–Se from 3.99 to 3.11 Å, 2 Se–Se from 3.52 to 2.90 Å and 2 Se–Se from 3.93 to 3.49 Å. In all, 2 Se and 1 Sc move by 0.8 to 1.0 Å.", "The swap is set against the supercell relaxed without it, which lies 0.03 eV above the undistorted crystal. A learned potential (PET-OMat) gave DFT its first guess, and found no other low minimum by pushing the atoms around this pair, leaving aside any in which it goes back. Further pairs were relaxed only with that potential, which puts Sc–Se3 (2.77 Å) and Sc–Se1 (2.70 Å) higher, though it can misrank them. The relaxation kept any symmetry that the pair has, which may be all that stops its atoms from going back."]}, "run_times": {"this_property": ["The learned potential PET-OMat, relaxations of a supercell with an antisite pair (60 atoms, 3 defect positions): 90 s on 16 vCPUs (AMD EPYC).", "r²SCAN+rVV10 relaxation in a fixed cell, 2 runs (60 atoms, 16 k-points): 78 s (9 steps) and 84 s (7 steps) on 16 vCPUs (AMD EPYC).", "r²SCAN+rVV10 single point, 5 runs: from 42 s (12 atoms, 480 k-points) to 4.2 min (60 atoms, 96 k-points) on 16 vCPUs (AMD EPYC), summing to 11 min.", "r²SCAN+rVV10 single point (12 atoms, 80 k-points): 13 s on 4 vCPUs (AMD EPYC).", "Together these used 4.1 vCPU-hours.", "Its runs, timed or not, include those on the perfect crystal."]}}